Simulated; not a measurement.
{"formula": "SrRuTeO6", "space_group": "P312", "property": "phonon spectrum", "method": {"name": "harmonic phonons by finite displacements in r²SCAN", "program": "The DFT code for the forces and phonopy 4.13 for the dynamical matrices, with our own scripts for the force constants, their interpolation and the sums", "known_error": "In our tests of r²SCAN on magnetic insulators, mostly with a U, the highest optical frequency at Γ, without any longitudinal shift, was typically 1% from the measured one and at worst 35% (17 crystals), and the entropy, which lacks the spins' part, up to 22% too low (4). Those tests had phonopy's usual interpolation, and not this one, which hasn't been tested against measurement. It's least sure for the softest sound waves, which it can make too stiff or too soft, and so for the displacements, above all in layers, chains or molecules."}, "notes": ["The force constants are from frozen waves at 4 distinct wavevectors, on a superlattice that is at least 10 Å across.", "The LO–TO splitting is from Born charges and ε∞ found by perturbation theory with PBEsol+U, on the crystal as relaxed in PBEsol+U, with a U of 3.5 eV on Ru, so the longitudinal modes and the highest frequency are less sure than the rest.", "The optical frequencies at Γ are without the shift of the longitudinal modes.", "The sums over the modes are given whether or not the crystal survives to each temperature, and leave out anharmonicity, thermal expansion and the spins' part.", "An instability between the calculated wavevectors could be missed, as could a weak one to a uniform strain.", "The Debye temperature is that of a Debye spectrum with the same mean frequency, and can lie far from the usual one, which rests on the sound waves.", "The values leave out spin–orbit coupling.", "The remaining notes are on the crystal's structure and ground state.", "The magnetic orders were compared without spin–orbit coupling, which is strong on Ru, and can change which is lowest.", "r²SCAN can choose the wrong magnetic order, or give one to a crystal that really has none."], "caution": "The crystal's structure or ground state is in some doubt; see the notes after the results.", "values": {"has_imaginary_modes": false, "highest_frequency_cm-1": 702, "optical_frequencies_at_gamma_cm-1": [123, 123, 139, 182, 213, 213, 249, 286, 286, 297, 335, 335, 397, 397, 516, 516, 545, 561, 561, 585, 626, 668, 668, 672], "highest_longitudinal_frequency_at_gamma_cm-1": 696, "frequencies_at_zone_boundary_cm-1": {"M": [54, 72, 105, 109, 117, 134, 187, 199, 202, 234, 243, 264, 290, 347, 347, 400, 428, 493, 523, 556, 574, 595, 604, 609, 644, 665, 682], "L": [54, 77, 90, 106, 129, 144, 187, 197, 203, 235, 236, 257, 287, 348, 351, 407, 420, 496, 534, 542, 588, 594, 596, 621, 636, 665, 678], "A": [63, 63, 94, 106, 106, 183, 185, 199, 199, 257, 283, 295, 295, 337, 337, 403, 403, 513, 513, 549, 570, 570, 583, 662, 662, 671, 702]}, "dispersion_cm-1": {"(ζ, 0, 0)": {"ζ = 0": [0, 0, 0, 123, 136, 139, 182, 213, 214, 249, 286, 287, 297, 335, 338, 397, 475, 516, 541, 545, 561, 585, 617, 626, 668, 672, 677], "ζ = 1/4*": [39, 62, 109, 111, 134, 137, 154, 200, 209, 240, 273, 287, 295, 335, 340, 398, 451, 502, 538, 549, 566, 590, 613, 616, 656, 667, 682], "ζ = 1/2": [54, 72, 105, 109, 117, 134, 187, 199, 202, 234, 243, 264, 290, 347, 347, 400, 428, 493, 523, 556, 574, 595, 604, 609, 644, 665, 682]}, "(ζ, ζ, 0)": {"ζ = 0": [0, 0, 0, 123, 136, 139, 182, 213, 214, 249, 286, 287, 297, 335, 338, 397, 475, 516, 541, 545, 561, 585, 617, 626, 668, 672, 677], "ζ = 1/3*": [87, 88, 89, 106, 117, 136, 164, 197, 210, 248, 252, 263, 298, 324, 343, 406, 434, 484, 504, 558, 595, 599, 600, 601, 638, 671, 678], "ζ = 1/2": [54, 72, 105, 109, 117, 134, 187, 199, 202, 234, 243, 264, 290, 347, 347, 400, 428, 493, 523, 556, 574, 595, 604, 609, 644, 665, 682]}, "(0, 0, ζ)": {"ζ = 0": [0, 0, 0, 123, 123, 173, 184, 213, 213, 261, 286, 286, 297, 335, 335, 397, 397, 516, 516, 545, 561, 561, 585, 668, 668, 672, 696], "ζ = 1/4*": [41, 41, 64, 116, 117, 178, 185, 205, 208, 258, 288, 291, 293, 333, 338, 397, 403, 514, 515, 547, 564, 567, 584, 665, 665, 672, 699], "ζ = 1/2": [63, 63, 94, 106, 106, 183, 185, 199, 199, 257, 283, 295, 295, 337, 337, 403, 403, 513, 513, 549, 570, 570, 583, 662, 662, 671, 702]}}, "density_of_states": {"bin_width_cm-1": 40, "percent_of_modes": [0, 6, 9, 7, 7, 6, 8, 5, 7, 1, 6, 1, 5, 6, 10, 5, 9, 2]}, "mean_frequency_cm-1": 360, "mean_frequency_by_element_cm-1": {"Sr": 123, "Ru": 251, "Te": 235, "O": 439}, "debye_temperature_of_the_mean_frequency_K": 691, "widest_gap_cm-1": 43, "branch_groups": [{"branches": 13, "range_cm-1": [0, 307], "kinetic_energy_percent": {"O": 43, "Sr": 23, "Te": 17, "Ru": 17}}, {"branches": 2, "range_cm-1": [324, 352], "kinetic_energy_percent": {"O": 66, "Ru": 18, "Te": 15}}, {"branches": 2, "range_cm-1": [395, 475], "kinetic_energy_percent": {"O": 92}}, {"branches": 10, "range_cm-1": [482, 702], "kinetic_energy_percent": {"O": 93}}], "zero_point_energy_meV_per_atom": 67.0, "vibrational_free_energy_meV_per_atom": {"50 K": 67, "100 K": 65, "200 K": 55, "298 K": 38, "600 K": -50, "1000 K": -222}, "vibrational_entropy_J_per_K_mol_atoms": {"50 K": 1.6, "100 K": 5.5, "200 K": 13.3, "298 K": 20.1, "600 K": 35.0, "1000 K": 47.1}, "isochoric_heat_capacity_J_per_K_mol_atoms": {"50 K": 3.4, "100 K": 8.0, "200 K": 14.9, "298 K": 18.9, "600 K": 23.1, "1000 K": 24.2}, "isochoric_specific_heat_at_298_K_J_per_g_K": 0.412, "mean_on_site_force_constant_N_per_m": {"Sr": 90, "Ru": 519, "Te": 637, "O": 213}, "rms_displacement_along_one_axis_at_298_K_Å": {"Sr": 0.089, "Ru": 0.07, "Te": 0.07, "O": 0.093}, "rms_displacement_along_one_axis_at_0_K_Å": {"Sr": 0.042, "Ru": 0.033, "Te": 0.031, "O": 0.058}, "rms_displacement_by_axis_at_298_K_Å": {"Sr": {"c": 0.077, "perpendicular to c": 0.094}, "Ru": {"c": 0.077, "perpendicular to c": 0.066}, "Te": {"c": 0.082, "perpendicular to c": 0.062}, "O": {"c": 0.098, "perpendicular to c": 0.091}}}, "structure": {"cell": {"a": 5.241, "c": 5.361}, "sites": [["Sr", "1a", 0, 0, 0], ["Ru", "1d", "1/3", "2/3", 0.5], ["Te", "1f", "2/3", "1/3", 0.5], ["O", "6l", 0.3829, 0.0069, 0.7036]], "relaxed_in": "r²SCAN", "starting_structure": "a calculated one from the Alexandria database"}, "ground_state": {"method": "r²SCAN", "program": "dft", "energy_above_hull_meV_per_atom": 0, "magnetic_order": "antiferromagnetic", "kind_of_order_is_decided_in_this_method": false}, "notes_on_the_results": {"notes": ["For the interpolation, each force constant, apart from the dipoles' part, which is summed by Ewald's method, is shared among its pair's periodic images, with weights that fall as the seventh power of their distance, and the shares are then adjusted to meet Born and Huang's conditions of rotational invariance and zero stress. That leaves the modes at the superlattice's own wavevectors as they were calculated.", "The zone's boundary is listed only where a wave doubles the cell. The softest mode there has 45% of its kinetic energy on Te, 28% on O, 17% on Ru and 10% on Sr. O moves furthest.", "The forces are those of its calculated antiferromagnetic order at 0 K.", "The dispersion's lines are in the reciprocal axes of the conventional cell, and run from Γ up to the wave that doubles the primitive cell. A point with * is interpolated, which is least sure for the lowest branches, and can make a real mode imaginary, or an imaginary one real. At ζ = 0 the longitudinal modes have their shift for that direction.", "The remaining notes are on the crystal's structure and ground state.", "The magnetic order is undecided, since the lowest states are too close to rank with confidence.", "The gap depends on the order: in r²SCAN and on the same k-points, another state, with a net moment of 2.0 μB per formula unit, has a gap that is 0.10 eV narrower.", "Without a U, the gap in r²SCAN of a compound with moments on an open d shell can be several times too narrow."]}, "run_times": {"this_property": ["r²SCAN single point, 47 runs (spin-polarised): from 24 s (18 atoms, 256 k-points) to 2.5 min (36 atoms, 128 k-points) on 16 vCPUs (AMD EPYC), summing to 83 min.", "PBEsol+U single point, 5 runs (18 atoms, spin-polarised): from 11 s (32 k-points, light settings) to 33 s (196 k-points) on 4 vCPUs (AMD EPYC), summing to 86 s.", "PBEsol+U search for the lowest filling of the orbitals, 2 runs (18 atoms, 12 k-points, spin-polarised, light settings): 7 to 49 s each on 4 vCPUs (AMD EPYC).", "PBEsol+U relaxation (18 atoms, 48 k-points, spin-polarised, 5 steps): 23 s on 4 vCPUs (AMD EPYC).", "PBEsol+U single point with band energies, 3 runs (18 atoms, 196 k-points, spin-polarised): from 13 s (bands at 20 k-points) to 21 s (bands at 42 k-points) on 16 vCPUs (AMD EPYC), summing to 49 s.", "PBEsol+U DFPT permittivity and Born charges with their ground state (18 atoms, 108 k-points, further k-points of its own for the field's response, spin-polarised): 35 s on 16 vCPUs (AMD EPYC).", "phonopy, phonon spectrum and thermal properties from given force constants (9 atoms): 4 s on 4 vCPUs (Intel Xeon).", "phonopy, phonon spectrum and thermal properties from given force constants (9 atoms): 20 s on 1 vCPU (Intel Xeon).", "phonopy, phonon density of states from given force constants (9 atoms): 8 s on 1 vCPU (Intel Xeon).", "phonopy, phonon dispersion from given force constants (9 atoms): 1 s on 1 vCPU (Intel Xeon).", "Together these used 23 vCPU-hours."]}}